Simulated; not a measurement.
{"formula": "AgZn2GaS4", "space_group": "I-42m", "property": "surface energy and band edges", "of": {"face": "(1 0 1)", "termination": "half a plane of Ag, with S at 0.68 Å beneath it as cut"}, "method": {"name": "r²SCAN on a slab, with HSE06 for the band edges that are marked so", "program": "dft", "known_error": "In our tests on ten faces, ionisation energies were on average 0.4 eV off in HSE06 and 0.8 in r²SCAN, and up to 1.1 and 1.7 too low (MgO), and seven faces' affinities 0.3 and 0.4 eV off on average, and up to 0.9 and 1.2; the surface energy is untested."}, "notes": ["The cut leaves half of one plane on each side, and a face that ends in a whole plane can have very different values.", "The cut breaks 6.0 Ag–S (2.52 Å) and 6.0 Zn–S (2.35 Å) bonds per nm², for the two new faces together.", "The slab is bare and stoichiometric. A learned potential (PET-OMat) chose its cut and starting positions, from which r²SCAN relaxed it, with its middle held. A reconstruction may have been missed.", "The remaining notes are on the crystal's structure and ground state.", "r²SCAN puts Cu's and Ag's filled d levels too high, so such a compound's gap is typically 0.6 to 1.1 eV too narrow, and can close."], "structure": {"cell": {"a": 5.553, "c": 10.637}, "sites": [["Ag", "2a", 0, 0, 0], ["Zn", "4d", 0, 0.5, 0.25], ["Ga", "2b", 0, 0, 0.5], ["S", "8i", 0.2313, 0.2313, 0.3702]], "relaxed_in": "r²SCAN", "starting_structure": "a calculated one, made by putting other elements into a structure from the Materials Project or the Crystallography Open Database and relaxing it with the learned potential PET-OMat", "slab": {"atoms": 80, "thickness_A": 24.6, "surface_cell": {"a": 5.55, "b": 12.0, "gamma": 90.0}}}, "values": {"surface_energy_J_per_m2": 0.57, "ionisation_energy_eV": 6.04, "electron_affinity_eV": 4.0, "ionisation_energy_hse06_eV": 6.48, "electron_affinity_hse06_eV": 3.76, "gap_at_face_eV": 2.04, "tensile_surface_stress_averaged_over_directions_N_per_m": -0.2, "outer_atoms_move_out_from_slab_middle_A": {"Ag": -0.73}}, "ground_state": {"method": "r²SCAN", "program": "dft", "energy_above_hull_meV_per_atom": 10, "magnetic_order": "none"}, "run_times": {"this_property": ["The learned potential PET-OMat, first guess at the structure, which DFT may not use (8 atoms): 9 s on 4 vCPUs (AMD EPYC).", "The learned potential PET-OMat, screening and relaxations of candidate slabs, 3 runs (at most 128 atoms): from 67 s (1 face) to 8.2 min (13 faces) on 16 vCPUs (AMD EPYC), summing to 11 min.", "r²SCAN single point, 5 runs (cell with vacuum): from 23 s (48 atoms, 6 k-points) to 53 s (80 atoms, 8 k-points) on 16 vCPUs, summing to 2.9 min.", "r²SCAN single point, 8 runs: from 8 s (8 atoms, 112 k-points) to 39 s (32 atoms, 16 k-points, cell with vacuum) on 4 vCPUs (AMD EPYC), summing to 2.8 min.", "r²SCAN relaxation in a fixed cell, 6 runs (cell with vacuum): from 13 s (24 atoms, 9 k-points, 5 steps) to 66 s (80 atoms, 6 k-points, 5 steps) on 16 vCPUs (AMD EPYC), summing to 3.0 min.", "r²SCAN single point with band energies, 3 runs (cell with vacuum): from 35 s (32 atoms, 16 k-points, bands at 28 k-points) to 2.4 min (80 atoms, 8 k-points, bands at 18 k-points) on 16 vCPUs (AMD EPYC), summing to 3.6 min.", "r²SCAN single point with band energies (8 atoms, 75 k-points, bands at 1 k-point): 5 s on 4 vCPUs (AMD EPYC).", "HSE06 single point (8 atoms, 75 k-points): 9 s on 16 vCPUs (AMD EPYC).", "HSE06 single point, 3 runs (cell with vacuum): from 2.4 min (24 atoms, 4 k-points) to 98 min (48 atoms, 6 k-points) on 16 vCPUs (AMD EPYC), summing to 1.7 h.", "Together these used 34 vCPU-hours.", "These runs were for 3 cuts of its faces together."]}}